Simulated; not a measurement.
{"formula": "Pd2Pt5Sn", "space_group": "Pbam", "property": "optical response and colour of a metal", "method": {"name": "r²SCAN", "program": "dft", "known_error": "In our tests on 21 metals, its reflectance near 633 nm missed the measured one by 4 percentage points in the median, but by 19 to 28 in copper, TiN and AuAl₂, and in an earlier test by 38 in VN."}, "notes": ["The spectrum is that of independent particles, without local fields or spin–orbit coupling. The free electrons' damping isn't calculated, but taken as 0.1 eV. The transitions between bands are smeared by 0.1 eV, and their lifetimes, which would smooth peaks and dips, are left out.", "A reflectance is a flat surface's at normal incidence, and the colour is that of its mirror reflection in daylight. They and ε are means over polarisations. The film is free-standing and has that mean ε, and the sunlight is AM1.5G. The sphere is far smaller than the wavelength, and a value for a range is a mean over photon energy.", "The lowest plasmon is taken as the first energy at which ε₁ rises through zero with an ε₂ under 2, or under 5 if that zero is sharp. The strongest peak of energy loss can lie far higher. Over 8 eV ε₁ often grazes zero, so the plasmon can be many eV wide, and another zero could have counted. Its energy hasn't been tested against measurement."], "values": {"unscreened_plasma_energy_of_free_electrons_eV": 3.86, "least_unscreened_plasma_energy_over_polarisations_eV": 3.27, "polarisation_of_plasmon_and_onset": "along a", "lowest_plasmon_eV": 23.51, "interband_onset_eV": null, "reflectance_percent": {"450 nm": 61, "550 nm": 66, "633 nm": 69, "650 nm": 69}, "permittivity_at_633_nm": {"ε1": -13, "ε2": 22}, "interband_ε2": {"0.5 eV": 140, "0.75 eV": 99, "1 eV": 59, "1.25 eV": 42, "1.5 eV": 33, "2 eV": 22, "3 eV": 12, "5 eV": 5.7}, "plasmonic_quality_−ε1/ε2_at_633_nm": 0.6, "colour_CIELAB": {"L*": 85, "a*": 0, "b*": 4, "C*": 5}, "sunlight_absorbed_by_an_opaque_piece_percent": 30, "daylight_through_a_10_nm_film_percent": 21, "width_of_hyperbolic_range_eV": 0.0, "absorption_of_a_small_sphere_in_water_um2_per_um3": {"400 to 700 nm": 15, "700 to 1350 nm": 3.2}, "mean_interband_ε2_from_800_to_2500_nm": 69}, "structure": {"cell": {"a": 5.597, "b": 11.204, "c": 3.994}, "sites": [["Pd", "4g", 0.238, 0.3777, 0], ["Pt", "2b", 0, 0, 0.5], ["Pt", "4g", 0.2357, 0.128, 0], ["Pt", "4h", 0.0148, 0.7482, 0.5], ["Sn", "2d", 0, 0.5, 0.5]], "relaxed_in": "r²SCAN", "starting_structure": "a calculated one from the Alexandria database"}, "ground_state": {"method": "r²SCAN", "program": "dft", "energy_above_hull_meV_per_atom": 15, "magnetic_order": "none"}, "notes_on_the_results": {"notes": ["The free electrons' plasma energy is 3.86 eV (4.5 along a, 3.7 along b and 3.3 along c). The plasmon is given for light polarised along a, where the crystal conducts best. That polarisation's ε₁ first rises through zero at 5.25 eV, but with an ε₂ of 5.8 that is too damped to count as a plasmon. The lowest zero that is sharp, or has little loss, is the plasmon at 23.51 eV.", "For light polarised along a, the ε₂ of the transitions between bands is already over 1 at 0.3 eV, the lowest energy that is looked at, so no onset is given. A clear window, in which it stays under 1 just above the plasmon, is looked for only where the plasmon lies under 5 eV.", "At 633 nm, depending on the polarisation, it reflects 65% along a, 69% along b and 71% along c, a contrast of 6 points.", "The absorption of a small sphere of it in water has no strong, clear peak between 0.5 and 5 eV, but rises to 75 μm² per μm³ by 5 eV. The sphere's plasmon needs ε₁ near −3.5 and a small ε₂.", "From 6.52 eV to 7.83 eV, ε₁ is negative for one polarisation and positive for another, and that is the widest of several such stretches. But to count as hyperbolic it has to be larger in size than ε₂ in both, and no such range is 0.05 eV wide. Within that stretch it comes nearest at 7.62 eV, where ε is −0.27 + 4.7i along a, −0.06 + 5.1i along b and 0.27 + 5.0i along c."]}, "run_times": {"this_property": ["r²SCAN single point with independent-particle optics (16 atoms, 240 k-points, 120-point k-mesh for the optics, 288 bands, k·p interpolation between the k-points): 6.0 min on 4 vCPUs (AMD EPYC)."]}}